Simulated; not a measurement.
{"material": "amorphous SiO₂/largely crystalline HfO₂ with an oxide layer of 50% Mg and 50% Sr", "family": "dipole layers between amorphous silica and largely crystalline hafnia", "design": {"dopant": "Mg", "codopant": "Sr", "share": 50}, "added_cations_1e14_per_cm2": {"Mg": 3.63, "Sr": 3.63}, "method": "Learned potentials made this structure. NEP89 quenched the two films, and PET-MAD relaxed them, and then, with every mass set to 25 u, melted the middle of the stack at 5000 K, held it at 3200 K for 4.5 ps, cooled it to 1400 K in 9 ps and then to 100 K, and relaxed it. r²SCAN at 500 eV (PAW, Γ point, dipole correction) then relaxed it for up to 12 steps, towards 0.12 eV/Å. Atoms tagged 0 stayed where the potentials put them, and those tagged 2 moved as one body. The undoped stacks' and crystalline oxides' values were calculated beforehand in the DFT code, with the same PAW files. A threshold shift is the vacuum step of a blank, which is the same stack with a layer of HfO₂, less this stack's.", "check_against_measurements": "This method missed its check: for six elements, differences between mean shifts were 0.32 V off, where 0.25 was allowed and predicting no change gives 0.44. That supports a large change's direction, and not its size. The other quantities are unchecked. Measured with Sr alone, in other stacks: the most negative of five caps of unknown dose (Kirsch et al., Applied Physics Letters, 2008), whose shifts were 0.25 to 0.6 V in size (Sivasubramani et al., VLSI Symposium 2007).", "limits": "There is no silicon channel, gate metal or fixed charge, and the layer was put at the interface by hand. The potentials have no explicit long-range electrostatics. PET-MAD's energies favour large dipoles more than r²SCAN's do, so it probably exaggerates differences between layers. The slab's free faces can set its gap. The melt's height is fixed by an assumed volume for each oxide, which the added thickness mostly repeats.", "note": "This is one small glass. Its step scatters from glass to glass by 0.6 to 1.2 V, depending on the layer, so only the mean of many is a prediction. A state's shares are as the DFT code divides it among the atoms, and another division would give other shares.", "zero_of_the_shifts": "The blank only adds HfO₂ to HfO₂, which should shift nothing, yet its vacuum step lies 0.26 ± 0.05 V from that of the stack with no layer, for an unknown cause. So the zero of these shifts is unsure by about that much, and those from the blank were mostly more negative than the measured ones.", "threshold_shift_of_all_cells_V": {"mean": -0.717, "standard_error": 0.08, "cells": 128, "mean_from_the_stack_with_no_layer": -0.452}, "r2SCAN": {"vacuum_step_hafnia_less_silica_eV": -1.262, "slab_gap_eV": 4.182, "highest_filled_state_shares": {"O": 0.96, "Si": 0.02, "Hf": 0.01, "Sr": 0.01, "Mg": 0.01}, "lowest_empty_state_shares": {"O": 0.4, "Si": 0.0, "Hf": 0.6, "Sr": 0.0, "Mg": 0.0}, "threshold_shift_V": -0.297, "largest_force_left_eV_per_angstrom": 0.081, "dopants": {"Mg": {"effective_coordination_number": 4.24, "oxygen_bond_angstrom": 2.035, "share_of_its_oxygens_on_Si": 0.78, "share_of_its_oxygens_on_Hf": 0.33}, "Sr": {"effective_coordination_number": 5.01, "oxygen_bond_angstrom": 2.532, "share_of_its_oxygens_on_Si": 0.61, "share_of_its_oxygens_on_Hf": 0.5}}, "Si_O_Si_bridges": 40, "oxygens_on_one_Si": 16, "O_O_bonds": 0}, "structure_from_the_learned_potentials": {"cell_angstrom": [10.5, 10.5, 29.0], "elements": "O O Si O O O O Si Si O O Si O O O Si O O Si Si Si O O Si O O O Si O O Si Si O O O O O Si Si O O O Si Si O O Si O O Si O O O O O O O O O Si O Si Si O O O O Si Si O O Si O Hf O Hf O Hf Hf O O Hf Hf O O O O Hf O O O O O O O Hf O Hf O Hf O Hf O O Hf O O Hf O O O Hf O Hf O O O O O Hf O O O Hf O O O O Hf Hf O Hf Hf Hf O O O Hf O O O O O Hf Sr Mg Mg Mg Sr O O Sr O O O O O O Sr Mg", "tags": "0111010001010011100100100000110011000100101011101110101000011010111101111122111211212222112221121111121221112222222211111211121212211212222112221111111111111111", "positions_angstrom": [[2.293, 9.936, 7.417], [7.676, 0.56, 10.349], [5.293, 6.279, 14.959], [2.989, 5.163, 11.032], [10.026, 10.475, 7.622], [5.414, 9.074, 12.467], [7.614, 9.796, 6.313], [3.198, 8.731, 6.823], [0.568, 2.601, 8.89], [3.479, 9.953, 15.131], [9.346, 1.275, 5.525], [3.687, 1.25, 11.376], [1.461, 1.271, 8.898], [9.196, 4.045, 5.657], [4.169, 1.479, 12.884], [7.068, 6.264, 9.833], [10.013, 4.111, 14.304], [6.15, 9.936, 8.469], [1.002, 10.329, 8.317], [7.303, 4.133, 11.769], [3.392, 6.002, 7.699], [3.493, 7.612, 7.975], [7.968, 8.276, 12.527], [0.441, 7.893, 6.022], [5.853, 1.203, 6.507], [0.282, 7.858, 7.664], [1.754, 5.787, 7.765], [6.083, 5.442, 6.964], [8.403, 7.118, 9.868], [4.834, 0.411, 10.557], [0.398, 6.431, 8.474], [9.341, 2.633, 6.446], [7.237, 4.68, 10.239], [3.56, 2.646, 10.512], [2.081, 8.043, 5.75], [0.166, 2.857, 7.348], [4.703, 9.292, 6.341], [3.027, 4.005, 9.866], [6.062, 10.117, 6.852], [10.09, 9.16, 5.441], [5.849, 4.145, 12.434], [6.029, 2.026, 8.968], [9.871, 5.214, 13.156], [9.2, 10.286, 6.217], [0.683, 9.612, 9.792], [1.465, 3.785, 9.488], [0.749, 10.248, 11.317], [9.614, 5.577, 7.879], [10.091, 0.939, 11.632], [4.401, 0.297, 16.164], [9.655, 2.442, 9.682], [6.267, 6.156, 8.407], [3.948, 5.578, 14.339], [4.55, 5.86, 6.498], [2.218, 0.456, 11.523], [10.116, 6.56, 5.51], [7.469, 5.895, 6.191], [5.995, 3.833, 6.968], [8.076, 2.392, 7.426], [6.169, 0.563, 9.657], [2.33, 7.126, 12.399], [9.087, 5.544, 6.302], [8.829, 1.637, 10.824], [3.85, 4.76, 8.669], [0.206, 9.102, 12.315], [2.796, 6.833, 18.971], [6.052, 6.904, 11.028], [1.646, 6.095, 11.435], [6.465, 2.39, 7.45], [8.058, 2.66, 11.814], [0.75, 6.635, 10.08], [6.397, 7.868, 12.372], [6.477, 4.667, 19.767], [8.208, 0.322, 19.478], [4.648, 0.432, 21.549], [8.14, 1.693, 23.128], [4.935, 9.936, 17.521], [1.281, 5.667, 19.358], [6.358, 8.218, 17.181], [6.386, 2.844, 23.557], [9.902, 6.739, 13.714], [4.706, 0.291, 19.401], [9.886, 4.279, 22.026], [1.523, 2.05, 18.429], [4.647, 5.681, 21.544], [9.893, 0.403, 23.502], [1.136, 0.437, 21.545], [4.642, 6.941, 23.125], [0.844, 9.71, 17.793], [7.557, 8.035, 15.448], [9.895, 8.094, 23.555], [8.143, 8.409, 21.742], [4.645, 8.408, 21.737], [8.036, 7.078, 17.86], [6.264, 5.247, 15.683], [4.641, 1.693, 23.128], [6.418, 9.877, 19.934], [4.463, 5.809, 19.329], [8.85, 0.099, 14.723], [7.784, 1.012, 16.245], [10.168, 6.913, 19.105], [1.137, 1.694, 23.127], [10.282, 8.048, 15.922], [1.137, 3.161, 21.736], [1.139, 6.944, 23.122], [2.866, 4.378, 19.918], [4.575, 4.49, 17.804], [8.323, 5.703, 19.358], [6.396, 0.403, 23.5], [4.64, 3.155, 21.733], [2.889, 5.652, 23.488], [9.893, 9.531, 22.029], [8.136, 5.687, 21.545], [2.888, 4.274, 22.023], [8.137, 3.16, 21.738], [1.131, 5.684, 21.542], [9.775, 1.608, 19.512], [0.948, 4.578, 17.715], [7.291, 1.602, 18.283], [9.03, 8.592, 14.342], [9.55, 2.05, 16.541], [2.89, 8.091, 23.554], [2.895, 10.093, 19.867], [6.304, 3.404, 17.942], [4.846, 2.167, 18.991], [6.39, 5.652, 23.501], [9.904, 4.438, 19.908], [6.39, 8.093, 23.559], [1.043, 0.36, 19.344], [6.396, 9.527, 22.031], [8.148, 0.436, 21.547], [10.192, 3.071, 18.157], [9.821, 8.453, 17.814], [6.388, 4.278, 22.028], [8.373, 5.119, 12.51], [9.888, 2.845, 23.555], [2.89, 0.402, 23.496], [8.142, 6.941, 23.129], [2.889, 2.843, 23.553], [5.637, 7.279, 18.748], [9.8, 9.568, 19.862], [1.142, 8.411, 21.731], [9.886, 5.653, 23.498], [2.893, 9.527, 22.028], [2.313, 7.736, 14.769], [9.465, 7.866, 11.258], [4.552, 5.71, 12.348], [4.826, 10.318, 13.681], [4.96, 3.192, 14.568], [4.91, 7.533, 15.926], [6.808, 2.737, 16.094], [8.58, 5.551, 15.815], [5.958, 6.77, 13.515], [8.116, 9.757, 17.604], [5.882, 0.364, 15.349], [8.297, 4.266, 17.929], [0.566, 5.047, 12.059], [3.845, 1.772, 16.502], [0.057, 1.821, 14.304], [3.197, 3.037, 18.127]]}, "structure_after_r2SCAN": {"cell_angstrom": [10.5, 10.5, 29.0], "elements": "O O Si O O O O Si Si O O Si O O O Si O O Si Si Si O O Si O O O Si O O Si Si O O O O O Si Si O O O Si Si O O Si O O Si O O O O O O O O O Si O Si Si O O O O Si Si O O Si O Hf O Hf O Hf Hf O O Hf Hf O O O O Hf O O O O O O O Hf O Hf O Hf O Hf O O Hf O O Hf O O O Hf O Hf O O O O O Hf O O O Hf O O O O Hf Hf O Hf Hf Hf O O O Hf O O O O O Hf Sr Mg Mg Mg Sr O O Sr O O O O O O Sr Mg", "tags": "0111010001010011100100100000110011000100101011101110101000011010111101111122111211212222112221121111121221112222222211111211121212211212222112221111111111111111", "positions_angstrom": [[2.293, 9.936, 7.417], [7.685, 0.541, 10.296], [5.44, 6.261, 14.783], [3.04, 5.23, 10.968], [10.026, 10.475, 7.622], [5.986, 9.341, 12.145], [7.614, 9.796, 6.313], [3.198, 8.731, 6.823], [0.568, 2.601, 8.89], [3.828, 9.786, 14.951], [9.346, 1.275, 5.525], [3.694, 1.273, 11.36], [1.461, 1.271, 8.898], [9.196, 4.045, 5.657], [4.261, 1.454, 12.839], [7.188, 6.303, 9.744], [10.219, 3.847, 14.103], [6.15, 9.936, 8.469], [1.002, 10.329, 8.317], [7.392, 4.16, 11.692], [3.392, 6.002, 7.699], [3.493, 7.612, 7.975], [8.232, 8.011, 12.424], [0.441, 7.893, 6.022], [5.853, 1.203, 6.507], [0.282, 7.858, 7.664], [1.754, 5.787, 7.765], [6.083, 5.442, 6.964], [8.48, 7.221, 9.667], [4.751, 0.415, 10.463], [0.398, 6.431, 8.474], [9.341, 2.633, 6.446], [7.465, 4.744, 10.174], [3.546, 2.688, 10.553], [2.081, 8.043, 5.75], [0.166, 2.857, 7.348], [4.703, 9.292, 6.341], [3.023, 4.022, 9.861], [6.062, 10.117, 6.852], [10.09, 9.16, 5.441], [5.914, 4.24, 12.291], [6.029, 2.026, 8.968], [10.031, 5.054, 13.071], [9.2, 10.286, 6.217], [0.682, 9.599, 9.793], [1.468, 3.79, 9.475], [0.768, 10.256, 11.313], [9.614, 5.577, 7.879], [10.074, 0.896, 11.596], [4.738, 0.136, 15.988], [9.664, 2.443, 9.684], [6.267, 6.156, 8.407], [4.064, 5.566, 14.235], [4.55, 5.86, 6.498], [2.204, 0.51, 11.549], [10.116, 6.56, 5.51], [7.469, 5.895, 6.191], [5.995, 3.833, 6.968], [8.076, 2.392, 7.426], [6.155, 0.553, 9.656], [2.387, 7.173, 12.354], [9.087, 5.544, 6.302], [8.818, 1.616, 10.794], [3.85, 4.76, 8.669], [0.276, 9.079, 12.297], [3.143, 6.576, 18.807], [6.188, 6.921, 10.937], [1.704, 6.135, 11.4], [6.465, 2.39, 7.45], [8.009, 2.631, 11.746], [0.764, 6.696, 10.069], [6.622, 7.913, 12.213], [6.803, 4.384, 19.626], [8.534, 0.061, 19.298], [4.981, 0.159, 21.368], [8.473, 1.421, 22.947], [5.302, 9.765, 17.326], [1.626, 5.409, 19.182], [6.68, 8.011, 17.076], [6.719, 2.572, 23.376], [10.122, 6.504, 13.772], [5.03, 0.041, 19.233], [10.219, 4.007, 21.845], [1.847, 1.776, 18.259], [4.98, 5.409, 21.362], [10.226, 0.131, 23.321], [1.47, 0.164, 21.364], [4.975, 6.669, 22.944], [1.217, 9.422, 17.648], [7.799, 7.855, 15.324], [10.229, 7.822, 23.374], [8.476, 8.137, 21.561], [4.978, 8.136, 21.556], [8.37, 6.84, 17.687], [6.486, 5.169, 15.237], [4.974, 1.421, 22.947], [6.745, 9.605, 19.748], [4.806, 5.559, 19.159], [9.107, -0.075, 14.59], [8.061, 0.848, 16.078], [10.51, 6.639, 18.902], [1.471, 1.422, 22.946], [10.595, 7.974, 15.759], [1.47, 2.888, 21.554], [1.472, 6.672, 22.941], [3.206, 4.114, 19.738], [4.938, 4.256, 17.612], [8.663, 5.467, 19.183], [6.73, 0.131, 23.319], [4.973, 2.883, 21.552], [3.222, 5.379, 23.306], [10.226, 9.259, 21.848], [8.469, 5.415, 21.364], [3.222, 4.002, 21.842], [8.47, 2.888, 21.556], [1.464, 5.412, 21.361], [10.094, 1.343, 19.325], [1.341, 4.295, 17.55], [7.552, 1.323, 18.13], [9.287, 8.404, 14.211], [9.84, 1.857, 16.394], [3.223, 7.819, 23.372], [3.231, 9.826, 19.687], [6.607, 3.123, 17.888], [5.125, 1.924, 18.884], [6.724, 5.379, 23.32], [10.254, 4.183, 19.733], [6.723, 7.821, 23.378], [1.38, 0.094, 19.172], [6.729, 9.254, 21.85], [8.481, 0.164, 21.365], [10.535, 2.828, 18.008], [10.133, 8.224, 17.656], [6.722, 4.006, 21.846], [8.492, 5.027, 12.527], [10.221, 2.573, 23.374], [3.223, 0.13, 23.314], [8.475, 6.669, 22.948], [3.222, 2.571, 23.372], [6.025, 7.01, 18.66], [10.117, 9.295, 19.674], [1.475, 8.139, 21.55], [10.22, 5.38, 23.316], [3.226, 9.255, 21.847], [2.521, 7.635, 14.785], [9.619, 7.97, 10.981], [4.615, 5.776, 12.236], [5.109, 10.292, 13.475], [5.198, 3.173, 14.497], [5.147, 7.353, 15.946], [7.129, 2.638, 15.988], [8.735, 5.227, 15.644], [5.839, 7.046, 13.37], [8.457, 9.546, 17.429], [6.186, 0.284, 15.148], [8.62, 4.024, 17.804], [0.675, 5.0, 11.924], [4.162, 1.59, 16.368], [0.36, 1.602, 14.19], [3.498, 2.814, 17.971]]}, "run_times": ["melt and quench of 2 cells with the learned potential PET-MAD, 64 runs (160 atoms): 1,977 to 6,755 s each on 4 vCPUs (AMD EPYC, Intel Xeon).", "r²SCAN relaxation, 128 runs (160 atoms): 87 to 1,146 s each on 16 vCPUs (AMD EPYC, Intel Xeon).", "HSE06 single point, 4 runs (160 atoms): 406 to 487 s each on 16 vCPUs (AMD EPYC)."]}